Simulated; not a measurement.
{"material": "amorphous Al₀.₉Ba₀.₁O₁.₄₅ on monolayer MoSe₂", "family": "amorphous insulators on monolayer channels", "design": {"channel": "MoSe2", "host": "Al", "guest": "Ba", "share": 0.1, "nitrogen": 0}, "what": "one cell of amorphous Al₀.₉Ba₀.₁O₁.₄₅", "formula": "Al44Ba5O71", "method": "Quenched from the melt with the learned potential PET-MAD, which also gave the vibrations, and relaxed with its cell in r²SCAN (our DFT code). The gap with vibrations is from one snapshot, so its difference from the gap at rest is noisy. A gap is at Γ. It passes over one filled level for every 20 anions, and up to as many empty ones that are spread over fewer than ten atoms. Our DFT code is version 0.2.0, and VASP is version 6.6.1, in our patched build r10. PET-MAD gives forces in two ways, as the gradient of its energy and by a quicker direct prediction, which needn't agree with it. This cell was quenched with the gradient, and the glasses in the method's own check against measurements with the direct forces. The optical permittivity is from r²SCAN in VASP.", "check_against_measurements": {"summary": "This method failed its check, against 20 barriers for holes by photoemission on MoS₂ and WS₂ of one or more layers. A change of insulator was 1.31 eV off (root mean square), where 0.5 was allowed and predicting no change gives 1.28. The values were 1.0 eV off, and the worst, one each of TiO₂ and ZnO, 2.5 eV. Three changes of channel on silica were 0.95 eV off, against 0.57. Six conduction edges by internal photoemission were from 0.4 eV too low to 1.4 eV too high. These figures are from before hydrogen was tethered to the anions in the melt. The channel's gap, which the barrier for electrons subtracts, is unchecked, as are the density, the permittivity and the bonds.", "properties": {}}, "caveats": ["By our own rule, a cell is partly crystallised if its cations' strongest Bragg peak is over half a perfect crystal's. Glassy ones have 0.15 to 0.4 of it, and some lie between.", "The hybrid's gaps of these glasses can miss those of real films by about 2 eV either way. Silica's is 9.9 eV against a measured 8.9 (Afanas'ev and Stesmans, 2000)."], "quench_ps": 13.8, "partly_crystallised": false, "density_g_cm3": 3.172, "optical_permittivity_zz": 2.638, "gap_ev": {"r2scan": 4.194, "hse06": 5.245, "dielectric_dependent_pbe0": 7.26, "dielectric_dependent_pbe0_with_vibrations": 7.079}, "cations": {"Al": {"anions_around": 4.227, "median_bond_angstrom": 1.785}, "Ba": {"anions_around": 6.2, "median_bond_angstrom": 2.787}}, "largest_force_left_ev_angstrom": 0.062, "structure_from_learned_potential": {"lattice_angstrom": [[11.661, 0.0, 0.0], [0.0, 11.661, 0.0], [0.0, 0.0, 11.661]], "sites_fractional": [["O", 0.1902, 0.524, 0.8829], ["O", 0.6189, 0.9138, 0.0139], ["O", 0.0146, 0.3906, 0.959], ["O", 0.3602, 0.8748, 0.415], ["Al", 0.4509, 0.4754, 0.7584], ["O", 0.9888, 0.5983, 0.9691], ["Al", 0.2657, 0.6527, 0.8469], ["O", 0.3553, 0.352, 0.7415], ["Al", 0.2145, 0.398, 0.254], ["O", 0.2482, 0.7867, 0.7921], ["O", 0.3669, 0.5997, 0.7425], ["O", 0.8141, 0.6809, 0.3355], ["Al", 0.5746, 0.6867, 0.5225], ["O", 0.1101, 0.3565, 0.349], ["Al", 0.6733, 0.4929, 0.6332], ["O", 0.2215, 0.0278, 0.0106], ["Al", 0.0007, 0.75, 0.9764], ["Al", 0.2693, 0.5124, 0.0268], ["Al", 0.5124, 0.1253, 0.8315], ["Al", 0.2361, 0.8879, 0.0647], ["Al", 0.8223, 0.9461, 0.5864], ["Ba", 0.1233, 0.5115, 0.5267], ["Al", 0.6332, 0.2435, 0.3204], ["Al", 0.4451, 0.2973, 0.6269], ["O", 0.3866, 0.8552, 0.042], ["Al", 0.3909, 0.3394, 0.3688], ["Al", 0.1295, 0.0839, 0.9141], ["O", 0.9684, 0.2263, 0.2111], ["Al", 0.3014, 0.2863, 0.869], ["O", 0.8585, 0.2399, 0.7907], ["O", 0.7463, 0.8756, 0.227], ["Al", 0.6076, 0.8606, 0.1573], ["O", 0.0884, 0.9894, 0.8019], ["O", 0.518, 0.7488, 0.8637], ["O", 0.4626, 0.7874, 0.605], ["O", 0.9805, 0.7937, 0.8323], ["Al", 0.847, 0.5997, 0.4546], ["Al", 0.9191, 0.134, 0.0964], ["O", 0.5344, 0.3538, 0.3411], ["O", 0.2679, 0.9694, 0.6336], ["O", 0.418, 0.5311, 0.1168], ["O", 0.1612, 0.2218, 0.8449], ["Al", 0.4907, 0.8771, 0.9308], ["Al", 0.0042, 0.2732, 0.8693], ["O", 0.6285, 0.8142, 0.4362], ["O", 0.7696, 0.325, 0.3192], ["O", 0.7718, 0.4946, 0.7533], ["O", 0.398, 0.1807, 0.9032], ["O", 0.6038, 0.3764, 0.0676], ["O", 0.9137, 0.4694, 0.4524], ["O", 0.31, 0.4735, 0.3517], ["Al", 0.1749, 0.8884, 0.7194], ["Al", 0.968, 0.7279, 0.6868], ["O", 0.9506, 0.6856, 0.5285], ["O", 0.5622, 0.7195, 0.1304], ["O", 0.2269, 0.9203, 0.2168], ["O", 0.6109, 0.1761, 0.1874], ["O", 0.3348, 0.7111, 0.2396], ["O", 0.8114, 0.2545, 0.0758], ["Ba", 0.3937, 0.1082, 0.1432], ["Al", 0.8443, 0.3367, 0.4582], ["Al", 0.8603, 0.3338, 0.1955], ["Ba", 0.1322, 0.1434, 0.5856], ["O", 0.3142, 0.2843, 0.2475], ["Al", 0.4804, 0.4362, 0.0153], ["O", 0.8448, 0.8309, 0.6804], ["Al", 0.0129, 0.4884, 0.0737], ["O", 0.4861, 0.6229, 0.4202], ["O", 0.118, 0.1005, 0.3597], ["O", 0.5252, 0.4903, 0.8839], ["O", 0.949, 0.2301, 0.4661], ["O", 0.5073, 0.9798, 0.8263], ["O", 0.031, 0.6, 0.7253], ["O", 0.5373, 0.4171, 0.6441], ["Ba", 0.6315, 0.5364, 0.2594], ["O", 0.0944, 0.8587, 0.369], ["Al", 0.3819, 0.9079, 0.5635], ["Al", 0.3491, 0.6184, 0.3636], ["Al", 0.5925, 0.1019, 0.5636], ["Al", 0.6618, 0.2402, 0.0616], ["O", 0.5225, 0.941, 0.2484], ["O", 0.8753, 0.7963, 0.0426], ["O", 0.7046, 0.5814, 0.508], ["Al", 0.0388, 0.2263, 0.3444], ["Al", 0.098, 0.9802, 0.2749], ["O", 0.8666, 0.8936, 0.452], ["Al", 0.764, 0.8155, 0.3631], ["O", 0.8067, 0.0336, 0.0683], ["Al", 0.0065, 0.8183, 0.4803], ["O", 0.3152, 0.6536, 0.9893], ["O", 0.5886, 0.6274, 0.6715], ["O", 0.5235, 0.1768, 0.6816], ["Al", 0.8627, 0.9091, 0.1342], ["Al", 0.5088, 0.9079, 0.3893], ["O", 0.6439, 0.1654, 0.4441], ["Al", 0.7119, 0.0179, 0.955], ["O", 0.9019, 0.4707, 0.1675], ["O", 0.364, 0.2801, 0.5054], ["Al", 0.8538, 0.3753, 0.7153], ["O", 0.1258, 0.7974, 0.0336], ["O", 0.9265, 0.037, 0.6583], ["Ba", 0.7065, 0.6404, 0.91], ["O", 0.7154, 0.0465, 0.6336], ["Al", 0.0431, 0.5083, 0.8446], ["O", 0.0046, 0.3821, 0.7476], ["O", 0.2283, 0.6835, 0.4265], ["O", 0.6354, 0.1499, 0.9323], ["Al", 0.4742, 0.7083, 0.7299], ["O", 0.4983, 0.9968, 0.5157], ["Al", 0.4109, 0.6943, 0.1059], ["Al", 0.2471, 0.8081, 0.3322], ["O", 0.7688, 0.3546, 0.5898], ["O", 0.9806, 0.9951, 0.1799], ["O", 0.1606, 0.4786, 0.1318], ["Al", 0.8145, 0.1107, 0.7336], ["O", 0.8139, 0.0038, 0.843], ["O", 0.3363, 0.3809, 0.9829], ["O", 0.9999, 0.147, 0.9659], ["O", 0.0657, 0.8392, 0.6214], ["Al", 0.9376, 0.9292, 0.7808]]}, "structure_after_r2scan": {"lattice_angstrom": [[11.395, -0.028, -0.122], [-0.028, 12.006, -0.104], [-0.122, -0.104, 11.52]], "sites_fractional": [["O", 0.1856, 0.5267, 0.8797], ["O", 0.6167, 0.9155, 0.0118], ["O", 0.0092, 0.3937, 0.9576], ["O", 0.3604, 0.8688, 0.4192], ["Al", 0.4495, 0.4762, 0.7567], ["O", 0.9816, 0.5992, 0.9706], ["Al", 0.2629, 0.6514, 0.8441], ["O", 0.355, 0.3521, 0.7414], ["Al", 0.2123, 0.4017, 0.2506], ["O", 0.2551, 0.7835, 0.7914], ["O", 0.3627, 0.5963, 0.7374], ["O", 0.814, 0.6795, 0.3313], ["Al", 0.578, 0.6866, 0.5237], ["O", 0.1094, 0.3595, 0.3468], ["Al", 0.6747, 0.4944, 0.6324], ["O", 0.2223, 0.0261, 0.0149], ["Al", 0.9983, 0.748, 0.9785], ["Al", 0.2679, 0.5154, 0.0245], ["Al", 0.5049, 0.1209, 0.8307], ["Al", 0.2362, 0.8891, 0.0665], ["Al", 0.8207, 0.9434, 0.584], ["Ba", 0.1272, 0.5118, 0.5286], ["Al", 0.6314, 0.2479, 0.3211], ["Al", 0.4471, 0.2979, 0.6266], ["O", 0.3862, 0.852, 0.0408], ["Al", 0.3903, 0.3456, 0.3687], ["Al", 0.1315, 0.0859, 0.9161], ["O", 0.971, 0.2253, 0.2122], ["Al", 0.3013, 0.2883, 0.8686], ["O", 0.8601, 0.237, 0.7859], ["O", 0.7487, 0.877, 0.2276], ["Al", 0.6067, 0.8613, 0.1549], ["O", 0.0913, 0.9848, 0.8083], ["O", 0.5201, 0.7506, 0.8622], ["O", 0.4669, 0.7849, 0.6065], ["O", 0.9794, 0.7924, 0.8337], ["Al", 0.8503, 0.6012, 0.4512], ["Al", 0.9201, 0.1336, 0.0971], ["O", 0.5367, 0.3597, 0.342], ["O", 0.2716, 0.9668, 0.6392], ["O", 0.4217, 0.5338, 0.1173], ["O", 0.16, 0.2202, 0.8429], ["Al", 0.4856, 0.8763, 0.926], ["Al", 0.0052, 0.2747, 0.8696], ["O", 0.6314, 0.811, 0.4376], ["O", 0.7725, 0.3217, 0.3193], ["O", 0.77, 0.4882, 0.7595], ["O", 0.3948, 0.1831, 0.9051], ["O", 0.6031, 0.3712, 0.0658], ["O", 0.9161, 0.4739, 0.4468], ["O", 0.3098, 0.4767, 0.3516], ["Al", 0.18, 0.8875, 0.7253], ["Al", 0.9661, 0.7277, 0.6863], ["O", 0.955, 0.6872, 0.5258], ["O", 0.5666, 0.7212, 0.1297], ["O", 0.2314, 0.921, 0.2202], ["O", 0.6068, 0.1793, 0.1866], ["O", 0.3339, 0.7114, 0.2372], ["O", 0.8104, 0.2495, 0.0732], ["Ba", 0.39, 0.1074, 0.1568], ["Al", 0.8516, 0.3428, 0.4573], ["Al", 0.8614, 0.3303, 0.1934], ["Ba", 0.1399, 0.142, 0.5905], ["O", 0.3129, 0.291, 0.2435], ["Al", 0.4801, 0.4367, 0.0161], ["O", 0.8424, 0.8317, 0.6774], ["Al", 0.0066, 0.4906, 0.0732], ["O", 0.4871, 0.6239, 0.4184], ["O", 0.126, 0.105, 0.3622], ["O", 0.5231, 0.4943, 0.8863], ["O", 0.958, 0.2388, 0.4708], ["O", 0.4926, 0.9793, 0.8237], ["O", 0.0204, 0.5996, 0.7251], ["O", 0.5377, 0.4171, 0.6437], ["Ba", 0.6336, 0.5354, 0.2572], ["O", 0.0977, 0.8645, 0.3721], ["Al", 0.3862, 0.904, 0.5693], ["Al", 0.3466, 0.6194, 0.3599], ["Al", 0.5889, 0.1024, 0.5627], ["Al", 0.6575, 0.2373, 0.0588], ["O", 0.5225, 0.9383, 0.2502], ["O", 0.8731, 0.7996, 0.0434], ["O", 0.7087, 0.5841, 0.51], ["Al", 0.0462, 0.2285, 0.3467], ["Al", 0.104, 0.9835, 0.2803], ["O", 0.8704, 0.8902, 0.4507], ["Al", 0.7663, 0.8114, 0.3603], ["O", 0.8068, 0.0334, 0.0704], ["Al", 0.0119, 0.8166, 0.4818], ["O", 0.316, 0.6515, 0.9872], ["O", 0.5878, 0.6236, 0.672], ["O", 0.5188, 0.1759, 0.6818], ["Al", 0.8651, 0.9125, 0.135], ["Al", 0.5097, 0.9021, 0.3909], ["O", 0.629, 0.1707, 0.4438], ["Al", 0.7105, 0.0165, 0.954], ["O", 0.895, 0.4658, 0.1659], ["O", 0.3611, 0.2835, 0.5031], ["Al", 0.8502, 0.3717, 0.7161], ["O", 0.1268, 0.7956, 0.0372], ["O", 0.9301, 0.0312, 0.6584], ["Ba", 0.7077, 0.6382, 0.9171], ["O", 0.7166, 0.0476, 0.6286], ["Al", 0.0349, 0.5079, 0.8419], ["O", 0.0043, 0.3822, 0.746], ["O", 0.2225, 0.6832, 0.4209], ["O", 0.6333, 0.1442, 0.9297], ["Al", 0.4718, 0.7041, 0.729], ["O", 0.5009, 0.9915, 0.518], ["Al", 0.4125, 0.695, 0.1043], ["Al", 0.2461, 0.8062, 0.3309], ["O", 0.7687, 0.3612, 0.5841], ["O", 0.9857, 0.9981, 0.1813], ["O", 0.1583, 0.4834, 0.1308], ["Al", 0.8191, 0.1064, 0.7336], ["O", 0.8151, 0.0028, 0.8427], ["O", 0.3324, 0.3847, 0.9821], ["O", 0.0024, 0.1515, 0.9676], ["O", 0.0682, 0.8364, 0.6267], ["Al", 0.9389, 0.9249, 0.7809]]}, "run_times": ["r²SCAN and HSE06 on the channel in our DFT code, 2 runs (3 to 12 atoms): 10 to 58 s each on 16 vCPUs (AMD EPYC).", "melt and quench of the film with PET-MAD, 16 runs (154 atoms): 941 to 3,355 s each on 4 vCPUs (AMD EPYC, Intel Xeon).", "relaxation of the sheet on the film with PET-MAD and D3, 16 runs (190 atoms): 416 to 954 s each on 4 vCPUs (AMD EPYC, Intel Xeon).", "r²SCAN+rVV10 relaxation of the stack in our DFT code, 16 runs (190 atoms): 68 to 245 s each on 16 vCPUs (AMD EPYC, Intel Xeon).", "melt, quench and vibrations of the glass with PET-MAD, on its energy's gradient, 6 runs (120 atoms): 2,258 to 3,999 s each on 4 vCPUs (AMD EPYC, Intel Xeon).", "r²SCAN relaxation of the glass in our DFT code, 6 runs (120 atoms): 71 to 182 s each on 16 vCPUs (AMD EPYC, Intel Xeon).", "levels of the glass in our DFT code, once with HSE06 and twice with dielectric-dependent PBE0, 6 runs (120 atoms): 143 to 210 s each on 16 vCPUs (AMD EPYC)."]}